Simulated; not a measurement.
{"material": "amorphous SiO₂/largely crystalline HfO₂ with an oxide layer of 50% Be and 50% Zr", "family": "dipole layers between amorphous silica and largely crystalline hafnia", "design": {"dopant": "Zr", "codopant": "Be", "share": 50}, "added_cations_1e14_per_cm2": {"Be": 3.63, "Zr": 3.63}, "method": "Learned potentials made this structure. NEP89 quenched the two films, and PET-MAD relaxed them, and then, with every mass set to 25 u, melted the middle of the stack at 5000 K, held it at 3200 K for 4.5 ps, cooled it to 1400 K in 9 ps and then to 100 K, and relaxed it. r²SCAN at 500 eV (PAW, Γ point, dipole correction) then relaxed it for up to 12 steps, towards 0.12 eV/Å. Atoms tagged 0 stayed where the potentials put them, and those tagged 2 moved as one body. The undoped stacks' and crystalline oxides' values were calculated beforehand in the DFT code, with the same PAW files. A threshold shift is the vacuum step of a blank, which is the same stack with a layer of HfO₂, less this stack's.", "check_against_measurements": "This method missed its check: for six elements, differences between mean shifts were 0.32 V off, where 0.25 was allowed and predicting no change gives 0.44. That supports a large change's direction, and not its size. The other quantities are unchecked. No measured shift was compared for Be. No measured shift was compared for Zr.", "limits": "There is no silicon channel, gate metal or fixed charge, and the layer was put at the interface by hand. The potentials have no explicit long-range electrostatics. PET-MAD's energies favour large dipoles more than r²SCAN's do, so it probably exaggerates differences between layers. The slab's free faces can set its gap. The melt's height is fixed by an assumed volume for each oxide, which the added thickness mostly repeats.", "note": "This is one small glass. Its step scatters from glass to glass by 0.6 to 1.2 V, depending on the layer, so only the mean of many is a prediction. A state's shares are as the DFT code divides it among the atoms, and another division would give other shares.", "zero_of_the_shifts": "The blank only adds HfO₂ to HfO₂, which should shift nothing, yet its vacuum step lies 0.26 ± 0.05 V from that of the stack with no layer, for an unknown cause. So the zero of these shifts is unsure by about that much, and those from the blank were mostly more negative than the measured ones.", "threshold_shift_of_all_cells_V": {"mean": 0.034, "standard_error": 0.067, "cells": 128, "mean_from_the_stack_with_no_layer": 0.299}, "r2SCAN": {"vacuum_step_hafnia_less_silica_eV": -2.255, "slab_gap_eV": 3.486, "highest_filled_state_shares": {"O": 0.94, "Si": 0.03, "Hf": 0.0, "Be": 0.03, "Zr": 0.0}, "lowest_empty_state_shares": {"O": 0.41, "Si": 0.0, "Hf": 0.59, "Be": 0.0, "Zr": 0.0}, "threshold_shift_V": 0.73, "largest_force_left_eV_per_angstrom": 0.063, "dopants": {"Be": {"effective_coordination_number": 2.94, "oxygen_bond_angstrom": 1.557, "share_of_its_oxygens_on_Si": 0.75, "share_of_its_oxygens_on_Hf": 0.25}, "Zr": {"effective_coordination_number": 4.66, "oxygen_bond_angstrom": 2.068, "share_of_its_oxygens_on_Si": 0.62, "share_of_its_oxygens_on_Hf": 0.38}}, "Si_O_Si_bridges": 39, "oxygens_on_one_Si": 18, "O_O_bonds": 0}, "structure_from_the_learned_potentials": {"cell_angstrom": [10.5, 10.5, 28.0], "elements": "O Si Si O O O Si O O O O Si O Si Si O Si Si O O O Si Si O O O O O O O O O Si O O O Si Si O O O Si O O O O Si O Si O Si O O O O Si O O Si Si O O Si Si O O Si O Si O O O Hf O O Hf O O Hf O O O Hf Hf Hf O O Hf O O Hf O O Hf O O O Hf O O O O O O Hf Hf O O O O O O O O O O O Hf Hf O O O O O O Hf Hf O O Hf O O Hf Hf Hf O O O O Hf O Hf Hf Hf O Be O O O O Be O Zr Be Be Zr Zr Zr O O O O O O", "tags": "11011110011110101111101110110111100101000000001100000110011111001001000012212211222112212211122211111112211121121222122111212212221122222111122111111111111111111111", "positions_angstrom": [[3.668, 2.778, 10.711], [1.861, 8.084, 9.189], [0.545, 3.571, 8.678], [1.562, 2.391, 9.067], [0.12, 4.32, 10.066], [9.98, 4.284, 15.36], [7.07, 3.668, 11.387], [4.433, 6.752, 5.091], [5.133, 9.379, 5.587], [8.813, 9.349, 10.433], [4.873, 5.527, 9.325], [7.765, 8.106, 10.396], [0.816, 1.754, 14.825], [8.955, 9.348, 6.728], [7.415, 6.268, 12.925], [5.259, 4.156, 5.147], [1.808, 8.989, 11.318], [9.252, 9.507, 15.528], [2.88, 9.063, 10.059], [6.42, 6.358, 14.216], [7.45, 7.564, 11.909], [8.358, 6.497, 7.981], [4.402, 0.666, 14.17], [6.728, 5.073, 12.08], [6.013, 2.462, 11.906], [4.256, 7.725, 7.529], [8.48, 6.862, 9.582], [0.644, 6.57, 14.727], [6.817, 6.023, 7.905], [0.164, 9.413, 14.645], [1.262, 10.436, 11.726], [9.769, 9.578, 17.095], [6.034, 10.399, 9.26], [9.848, 2.943, 7.704], [9.446, 10.3, 7.942], [2.087, 8.751, 16.586], [4.066, 5.213, 5.525], [4.634, 1.725, 11.364], [5.896, 3.523, 7.558], [5.955, 1.586, 5.632], [10.474, 4.151, 5.414], [6.244, 3.152, 6.012], [1.408, 8.662, 7.765], [2.59, 8.597, 5.524], [10.284, 9.016, 5.802], [8.441, 7.936, 7.302], [10.262, 5.308, 14.134], [9.893, 1.163, 10.203], [6.064, 0.06, 6.246], [7.864, 3.404, 5.825], [1.165, 8.214, 6.232], [2.559, 4.74, 5.078], [1.379, 4.453, 7.581], [7.424, 0.758, 9.331], [5.987, 0.501, 13.96], [1.242, 4.994, 6.029], [0.971, 6.608, 6.06], [2.479, 6.6, 9.064], [0.204, 1.145, 11.585], [8.919, 0.142, 9.438], [6.452, 8.828, 9.64], [6.977, 3.96, 9.798], [9.262, 3.897, 6.489], [3.867, 6.323, 8.318], [3.458, 9.93, 14.732], [5.434, 0.229, 7.745], [4.122, 8.143, 5.93], [0.753, 8.095, 10.404], [6.134, 4.733, 8.619], [9.126, 5.378, 7.131], [7.634, 10.082, 6.088], [3.843, 5.244, 7.124], [3.655, 2.55, 17.183], [5.564, 7.838, 21.106], [5.562, 0.061, 20.912], [0.333, 2.903, 16.52], [9.063, 7.837, 21.104], [7.315, 5.351, 22.867], [0.458, 7.745, 17.732], [9.094, 6.876, 17.453], [9.066, 0.06, 20.913], [0.312, 2.91, 22.917], [9.063, 4.058, 22.494], [8.945, 5.398, 18.821], [7.11, 2.563, 17.044], [3.812, 5.352, 22.867], [9.061, 2.586, 21.104], [3.828, 7.681, 17.508], [3.812, 8.16, 22.919], [7.313, 2.91, 22.922], [9.052, 0.298, 18.714], [0.298, 1.142, 19.304], [0.718, 9.065, 19.075], [9.064, 9.307, 22.496], [0.314, 8.159, 22.919], [0.314, 0.102, 22.87], [7.181, 6.552, 19.212], [1.844, 4.819, 18.816], [5.056, 0.488, 10.409], [4.081, 6.602, 19.22], [7.366, 4.119, 18.322], [7.467, 9.362, 18.632], [3.652, 9.255, 18.829], [0.312, 5.352, 22.867], [2.064, 4.057, 22.494], [7.197, 7.878, 17.327], [3.809, 4.067, 18.72], [5.503, 1.354, 17.262], [7.313, 0.1, 22.869], [3.836, 1.275, 19.243], [7.362, 2.809, 15.085], [9.065, 5.311, 20.91], [1.803, 2.908, 18.049], [2.064, 0.06, 20.912], [5.564, 5.312, 20.911], [5.564, 2.586, 21.107], [7.292, 1.311, 19.18], [5.564, 4.058, 22.494], [7.313, 6.722, 21.394], [0.28, 6.401, 19.345], [2.052, 6.385, 17.568], [10.392, 4.272, 18.094], [2.064, 2.586, 21.104], [9.069, 1.86, 17.268], [3.813, 2.91, 22.92], [3.813, 1.471, 21.395], [5.513, 5.157, 18.686], [7.314, 8.159, 22.921], [2.062, 5.311, 20.911], [2.063, 9.307, 22.495], [9.717, 0.982, 12.848], [5.444, 8.979, 17.184], [0.312, 6.722, 21.393], [5.564, 9.308, 22.496], [0.312, 1.471, 21.394], [2.063, 7.838, 21.103], [3.813, 0.101, 22.87], [2.519, 0.77, 16.986], [3.845, 4.452, 13.757], [2.069, 0.08, 18.864], [0.689, 4.519, 13.012], [7.312, 1.472, 21.396], [3.813, 6.722, 21.393], [5.5, 10.418, 18.719], [3.913, 1.956, 15.059], [0.414, 3.971, 11.522], [1.176, 2.49, 11.691], [5.598, 6.459, 17.083], [8.92, 5.908, 13.432], [8.347, 3.022, 12.124], [10.357, 0.622, 14.259], [5.283, 3.949, 16.645], [7.674, 1.632, 13.584], [2.243, 2.529, 10.351], [2.674, 10.135, 16.042], [1.992, 7.972, 14.54], [4.912, 5.424, 15.089], [2.419, 3.068, 13.944], [8.025, 8.477, 15.584], [8.791, 0.462, 14.969], [2.301, 8.216, 12.633], [2.256, 3.702, 15.813], [3.804, 1.191, 12.709], [3.625, 6.973, 15.378]]}, "structure_after_r2SCAN": {"cell_angstrom": [10.5, 10.5, 28.0], "elements": "O Si Si O O O Si O O O O Si O Si Si O Si Si O O O Si Si O O O O O O O O O Si O O O Si Si O O O Si O O O O Si O Si O Si O O O O Si O O Si Si O O Si Si O O Si O Si O O O Hf O O Hf O O Hf O O O Hf Hf Hf O O Hf O O Hf O O Hf O O O Hf O O O O O O Hf Hf O O O O O O O O O O O Hf Hf O O O O O O Hf Hf O O Hf O O Hf Hf Hf O O O O Hf O Hf Hf Hf O Be O O O O Be O Zr Be Be Zr Zr Zr O O O O O O", "tags": "11011110011110101111101110110111100101000000001100000110011111001001000012212211222112212211122211111112211121121222122111212212221122222111122111111111111111111111", "positions_angstrom": [[3.816, 2.957, 10.529], [1.925, 8.121, 9.166], [0.545, 3.571, 8.678], [1.593, 2.416, 9.066], [0.106, 4.388, 10.013], [10.095, 4.592, 15.232], [7.182, 3.851, 11.325], [4.433, 6.752, 5.091], [5.133, 9.379, 5.587], [8.873, 9.452, 10.404], [4.876, 5.525, 9.327], [7.822, 8.217, 10.338], [0.934, 2.068, 14.642], [8.955, 9.348, 6.728], [7.502, 6.456, 12.832], [5.259, 4.156, 5.147], [1.981, 9.209, 11.187], [9.358, 9.817, 15.313], [3.005, 9.146, 9.902], [6.536, 6.58, 14.132], [7.484, 7.759, 11.861], [8.358, 6.497, 7.981], [4.506, 0.975, 14.059], [6.808, 5.253, 12.0], [6.131, 2.637, 11.818], [4.256, 7.725, 7.529], [8.493, 6.921, 9.574], [0.753, 6.868, 14.506], [6.817, 6.023, 7.905], [0.279, 9.714, 14.464], [1.459, 10.684, 11.51], [9.847, 9.928, 16.883], [6.074, 10.476, 9.239], [9.848, 2.943, 7.704], [9.446, 10.3, 7.942], [2.154, 9.151, 16.407], [4.066, 5.213, 5.525], [4.748, 1.919, 11.254], [5.896, 3.523, 7.558], [5.955, 1.586, 5.632], [10.474, 4.151, 5.414], [6.244, 3.152, 6.012], [1.408, 8.662, 7.765], [2.59, 8.597, 5.524], [10.284, 9.016, 5.802], [8.441, 7.936, 7.302], [10.38, 5.578, 13.982], [9.934, 1.299, 10.102], [6.064, 0.06, 6.246], [7.864, 3.404, 5.825], [1.165, 8.214, 6.232], [2.559, 4.74, 5.078], [1.379, 4.453, 7.581], [7.454, 0.852, 9.302], [6.077, 0.74, 13.85], [1.242, 4.994, 6.029], [0.971, 6.608, 6.06], [2.495, 6.616, 9.092], [0.336, 1.336, 11.426], [8.951, 0.238, 9.405], [6.503, 8.919, 9.6], [7.082, 4.035, 9.738], [9.262, 3.897, 6.489], [3.867, 6.323, 8.318], [3.521, 10.277, 14.603], [5.434, 0.229, 7.745], [4.122, 8.143, 5.93], [0.872, 8.25, 10.423], [6.134, 4.733, 8.619], [9.126, 5.378, 7.131], [7.634, 10.082, 6.088], [3.843, 5.244, 7.124], [3.76, 2.934, 17.003], [5.67, 8.306, 20.853], [5.669, 0.53, 20.66], [0.483, 3.226, 16.369], [9.17, 8.306, 20.852], [7.422, 5.82, 22.614], [0.547, 8.153, 17.522], [9.203, 7.264, 17.202], [9.172, 0.529, 20.66], [0.419, 3.379, 22.664], [9.17, 4.527, 22.241], [9.054, 5.802, 18.569], [7.216, 2.948, 16.858], [3.919, 5.82, 22.614], [9.168, 3.055, 20.852], [3.93, 8.094, 17.274], [3.919, 8.628, 22.666], [7.419, 3.378, 22.67], [9.164, 0.697, 18.475], [0.4, 1.583, 19.05], [0.777, 9.491, 18.869], [9.171, 9.776, 22.243], [0.42, 8.628, 22.666], [0.421, 0.571, 22.617], [7.295, 6.998, 18.966], [1.948, 5.246, 18.592], [5.131, 0.599, 10.409], [4.19, 7.052, 18.99], [7.47, 4.546, 18.1], [7.556, 9.783, 18.378], [3.755, 9.69, 18.586], [0.419, 5.821, 22.614], [2.17, 4.526, 22.241], [7.286, 8.266, 17.088], [3.917, 4.526, 18.491], [5.619, 1.73, 17.042], [7.42, 0.569, 22.617], [3.931, 1.715, 18.985], [7.44, 3.093, 14.895], [9.172, 5.78, 20.657], [1.928, 3.329, 17.888], [2.171, 0.529, 20.66], [5.67, 5.78, 20.658], [5.67, 3.055, 20.854], [7.403, 1.74, 18.94], [5.67, 4.527, 22.241], [7.419, 7.191, 21.141], [0.375, 6.826, 19.106], [2.15, 6.797, 17.34], [10.502, 4.659, 17.894], [2.17, 3.054, 20.852], [9.17, 2.23, 17.052], [3.92, 3.379, 22.667], [3.92, 1.94, 21.142], [5.625, 5.584, 18.466], [7.42, 8.628, 22.668], [2.169, 5.78, 20.658], [2.17, 9.776, 22.242], [9.851, 1.172, 12.681], [5.546, 9.376, 16.954], [0.419, 7.19, 21.14], [5.671, 9.776, 22.243], [0.418, 1.94, 21.141], [2.169, 8.306, 20.85], [3.92, 0.57, 22.618], [2.509, 1.204, 16.763], [3.923, 4.751, 13.551], [2.155, 0.478, 18.633], [0.797, 4.745, 12.89], [7.419, 1.94, 21.143], [3.919, 7.191, 21.14], [5.612, 10.815, 18.478], [4.054, 2.294, 14.913], [0.468, 4.126, 11.455], [1.304, 2.692, 11.615], [5.688, 6.853, 16.863], [9.019, 6.112, 13.283], [8.48, 3.244, 12.045], [10.476, 0.952, 14.098], [5.398, 4.313, 16.457], [7.774, 1.862, 13.445], [2.373, 2.689, 10.267], [2.658, 10.546, 15.834], [2.089, 8.295, 14.377], [4.956, 5.722, 14.91], [2.533, 3.337, 13.734], [8.119, 8.807, 15.334], [8.925, 0.792, 14.821], [2.546, 8.529, 12.518], [2.375, 4.016, 15.616], [3.878, 1.502, 12.608], [3.716, 7.323, 15.195]]}, "run_times": ["melt and quench of 2 cells with the learned potential PET-MAD, 64 runs (164 atoms): 2,131 to 5,766 s each on 4 vCPUs (AMD EPYC, Intel Xeon).", "r²SCAN relaxation, 128 runs (164 atoms): 101 to 643 s each on 16 vCPUs (AMD EPYC, Intel Xeon).", "HSE06 single point, 4 runs (164 atoms): 531 to 794 s each on 16 vCPUs (AMD EPYC, Intel Xeon)."]}